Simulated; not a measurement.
{"material": "amorphous Hf₅₇Ba₄₃ oxide", "nominal_atomic_percent": {"Ba": 16.73, "Hf": 22.18, "O": 61.09}, "how_its_cells_were_made": "The learned potential PET-MAD-S 1.6 cooled 6 melts of about 99 atoms (starting temperature 4300 to 4500 K) at 96 to 99 K/ps, with its pressure corrected to DFT's, to 45% of their starting temperature, and then to 300 K in a few ps. VASP, in r²SCAN+rVV10 without spin, then relaxed each glass's atoms and volume at 0 K. Springs kept the hot anions from pairing. So fast a quench leaves more disorder than a real glass has, and the composition may really crystallise or unmix.", "cell": "Number 3 of 6. One cell's values scatter about the glass's.", "atoms_in_the_cell": {"Ba": 17, "Hf": 22, "O": 61}, "structure": {"method": "A learned potential's quench, last relaxed in r²SCAN+rVV10 by our DFT code.", "cubic_cell_side_angstrom": 11.786, "positions_angstrom": {"Ba": [[9.39, 8.81, 8.83], [6.2, 6.44, 8.46], [9.28, 9.99, 1.22], [9.49, 2.6, 11.53], [2.38, 9.85, 1.81], [3.05, 8.36, 5.25], [0.02, 5.29, 11.28], [2.89, 4.42, 8.98], [0.19, 2.86, 6.53], [3.95, 10.78, 9.48], [4.08, 0.77, 6.52], [6.56, 7.23, 3.8], [2.63, 5.15, 2.9], [10.01, 9.38, 4.77], [0.67, 0.41, 3.47], [0.35, 0.41, 10.05], [5.93, 8.72, 0.42]], "Hf": [[5.4, 5.13, 11.71], [6.87, 9.98, 6.6], [5.05, 4.31, 5.44], [7.21, 3.74, 2.36], [10.57, 4.44, 3.21], [9.81, 4.91, 8.69], [2.95, 7.21, 11.38], [2.1, 2.01, 0.6], [0.91, 10.5, 7.23], [0.78, 7.58, 8.27], [9.35, 0.67, 7.6], [9.12, 1.54, 3.95], [7.56, 11.5, 10.06], [11.7, 6.29, 5.51], [4.18, 1.86, 3.25], [8.48, 6.24, 0.56], [6.33, 2.94, 8.3], [8.25, 4.05, 6.02], [4.79, 2.12, 10.95], [5.56, 10.66, 3.74], [6.6, 0.77, 1.29], [11.65, 7.3, 2.26]], "O": [[8.56, 3.77, 4.02], [6.58, 2.77, 6.27], [11.29, 0.35, 7.31], [2.36, 2.49, 2.55], [7.34, 8.2, 7.07], [8.26, 0.43, 0.08], [5.03, 10.32, 5.8], [1.09, 7.1, 4.05], [5.78, 3.81, 10.07], [1.69, 6.69, 9.87], [6.89, 6.44, 11.04], [8.71, 10.88, 6.69], [4.21, 5.96, 4.86], [0.2, 4.45, 4.67], [2.24, 8.9, 7.6], [5.48, 3.63, 3.41], [2.12, 0.05, 7.99], [6.6, 10.68, 1.88], [3.66, 2.8, 5.08], [6.08, 0.91, 3.43], [10.02, 5.02, 6.54], [10.82, 6.61, 8.95], [1.3, 0.22, 0.94], [9.24, 5.07, 10.63], [7.97, 7.83, 1.67], [4.49, 1.35, 1.24], [4.61, 9.06, 3.07], [3.62, 3.7, 11.72], [6.87, 5.35, 5.52], [6.68, 5.48, 1.6], [5.84, 0.32, 11.08], [4.3, 6.15, 10.21], [9.11, 4.54, 1.6], [1.24, 5.95, 7.04], [2.96, 1.28, 10.67], [8.16, 1.88, 2.21], [3.64, 0.01, 3.79], [4.19, 6.39, 0.98], [4.88, 1.7, 8.86], [9.83, 11.6, 3.6], [6.4, 10.78, 8.43], [10.78, 2.39, 3.4], [11.33, 8.02, 6.56], [10.34, 7.13, 0.69], [0.04, 9.5, 8.85], [10.31, 6.46, 3.82], [0.47, 2.7, 11.57], [1.52, 7.29, 1.04], [11.52, 9.24, 2.49], [1.06, 10.42, 5.3], [7.24, 9.79, 4.54], [7.9, 4.41, 8.08], [0.13, 5.11, 1.99], [9.3, 2.07, 6.01], [7.82, 1.58, 8.77], [3.42, 9.07, 11.33], [6.4, 2.98, 0.63], [9.55, 11.56, 9.42], [7.83, 9.67, 10.7], [4.86, 4.36, 7.48], [10.89, 3.31, 8.85]]}}, "density": {"method": "The volume that VASP's r²SCAN+rVV10 gave after the learned potential's quench.", "known_error": "It was 4% from the measured density (root mean square) in 45 oxide glasses and dense films.", "g_per_cm3": 7.34}, "thermal_conductivity": {"method": "Calculated by the harmonic theory of Allen and Feldman, in r²SCAN+rVV10 without spin, by our plane-wave PAW DFT code. That relaxed the cell's atoms again at its volume, to 0.003 eV/Å, and found its force constants by perturbation theory, at 500 eV and Γ. They were interpolated to 4×4×4 wavevectors, with the long-ranged forces of the Born charges. A mode's diffusivity sums its couplings to the others by the heat flux, and we gave that sum's delta function a Gaussian's standard deviation of 0.89 meV, which is four spacings of the lower half of the modes. The modes have Bose–Einstein statistics, and the structure is frozen at every temperature. Anharmonicity, the long free paths of sound waves, any electrons' heat and a film's interfaces are left out.", "known_error": "It usually reads low, and it failed its check on films. For about 55 bulk oxide glasses at room temperature, it gave a median 0.8 of the measured value, and 0.65 to 1.1 for eight in ten. About a quarter of those were measured as diffusivities, which we multiplied by our own heat capacities. For 19 oxide and nitride films the median was 0.8 too, but that range was 0.5 to 1.6, and it predicted the changes between one laboratory's films no better than assuming none. In–Zn and In–Ga–Zn oxides read 0.45 to 0.75, and no oxide of Hf or Zr could be checked. Other temperatures are nearly unchecked, and the cold values can be much lower still, as Si₃N₄'s was at 100 K.", "at_300_k_w_per_m_k": 0.595, "along_x_y_and_z_at_300_k_w_per_m_k": [0.56, 0.578, 0.646], "by_temperature_w_per_m_k": {"100 K": 0.344, "150 K": 0.441, "200 K": 0.511, "250 K": 0.56, "300 K": 0.595, "400 K": 0.636, "500 K": 0.658, "600 K": 0.671}}, "dielectric_response": {"method": "Perturbation theory in r²SCAN+rVV10 by our DFT code, on a shifted 2×2×2 mesh, with the ions' part from the harmonic modes at Γ. One soft mode can dominate that part in a cell.", "known_error": "These weren't themselves checked against measurements. In 356 oxide cells both constants were a median 2% above those of a method in VASP, whose static constant erred by about 25% against measured oxides. That one was 1.6 to 1.8 times too high for five of nine films with much La or Zr, and only 0.4 to 0.6 of the four highest measured constants, those of Nb₂O₅, SrTa₂O₆, LaLuO₃ and a bismuth borate.", "electronic_dielectric_constant": 3.76, "static_dielectric_constant": 17.1, "mean_born_charges_e": {"Ba": 2.76, "Hf": 4.5, "O": -2.39}}, "run_times": ["r²SCAN+rVV10 relaxation, perturbation theory with a field and Allen–Feldman sums in our DFT code (100 atoms): 980 s on 16 vCPUs (AMD EPYC)."]}